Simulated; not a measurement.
{"formula": "Ba3CdTi2O8", "space_group": "P-3m1", "property": "band gap", "method": {"name": "HSE06, without phonons or spin–orbit coupling, but for the values that name the coupling", "program": "dft"}, "values": {"band_gap_eV": 5.55, "gap_type": "indirect", "valence_top_at": "M", "conduction_bottom_at": "Γ", "least_direct_gap_eV": 5.59, "least_direct_gap_at": "Γ", "band_gap_with_spin_orbit_eV": 5.55}, "structure": {"cell": {"a": 5.928, "c": 7.548}, "sites": [["Ba", "1a", 0, 0, 0], ["Ba", "2d", "1/3", "2/3", 0.3491], ["Cd", "1b", 0, 0, 0.5], ["Ti", "2d", "1/3", "2/3", 0.7903], ["O", "2d", "1/3", "2/3", 0.0257], ["O", "6i", 0.1707, 0.8293, 0.6937]], "relaxed_in": "r²SCAN", "starting_structure": "a calculated one from the Alexandria database"}, "ground_state": {"method": "r²SCAN", "program": "dft", "energy_above_hull_meV_per_atom": 29, "band_gap_eV": 4.64, "magnetic_order": "none"}, "notes_on_the_results": {"notes": ["Spin–orbit coupling doesn't change the gap in r²SCAN on this structure, and so is taken not to change HSE06's."], "on_the_method": {"known_error": "In our tests on 35 oxides of early transition metals to which it gave over 4 eV, HSE06's gap was always wider than the measured one, mostly an edge of absorption, by 1.0 eV on average."}}, "run_times": {"this_property": ["HSE06 single point with band energies (14 atoms, 36 k-points, bands at 3 k-points): 16 s on 16 vCPUs (Intel Xeon).", "r²SCAN+SOC single point with band energies (14 atoms, 48 k-points, with a search for the band edges over many further k-points): 12 s on 16 vCPUs (Intel Xeon).", "Together these used 7.5 vCPU-minutes.", "Of these, the runs added for a study of the band edges with spin–orbit coupling (methods run: r²SCAN+SOC) used 3.2 vCPU-minutes.", "A calculation may also rest on runs that weren't added for it."]}}